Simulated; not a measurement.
{"formula": "Cu2InAlTe4", "space_group": "I-42m", "property": "surface energy and band edges", "of": {"face": "(1 1 2)", "terminations": ["Cu2InAl, with Te at 0.71 Å beneath it as cut", "3 Te, with Te at 0.23 Å beneath it as cut"]}, "method": {"name": "r²SCAN+rVV10 on a slab", "program": "dft"}, "notes": ["The cut breaks 3.1 Cu–Te (2.57 Å), 1.6 Al–Te (2.64 Å) and 1.6 In–Te (2.81 Å) bonds per nm², for the two new faces together.", "The slab's two sides differ, so its energy and stress are their means, and any pair of numbers is in the order of the terminations.", "The slab is bare and stoichiometric. A learned potential (PET-OMat) chose its cut.", "The values leave out spin–orbit coupling.", "The remaining notes are on the crystal's structure and ground state.", "r²SCAN+rVV10 puts Cu's and Ag's filled d levels too high, so such a compound's gap is typically 0.6 to 1.1 eV too narrow, and can close.", "With spin–orbit coupling a gap in r²SCAN+rVV10 is usually too narrow, so it needn't be nearer the real one than the gap without."], "caution": "Some of these results are doubtful; see the notes after them.", "structure": {"cell": {"a": 6.1, "c": 12.197}, "sites": [["Cu", "4d", 0, 0.5, 0.25], ["In", "2a", 0, 0, 0], ["Al", "2b", 0, 0, 0.5], ["Te", "8i", 0.2372, 0.2372, 0.3638]], "relaxed_in": "r²SCAN+rVV10", "starting_structure": "a calculated one from the Alexandria database", "slab": {"atoms": 40, "thickness_A": 17.6, "surface_cell": {"a": 7.47, "b": 8.63, "gamma": 90.0}}}, "values": {"mean_surface_energy_J_per_m2": null, "ionisation_energy_eV": null, "electron_affinity_eV": null}, "ground_state": {"method": "r²SCAN+rVV10", "program": "dft", "energy_above_hull_meV_per_atom": 3, "magnetic_order": "none"}, "notes_on_the_results": {"notes": ["As cut, the slab seems to have an electric field inside, from a polar cut or from charge that passes between its sides, and it wasn't relaxed. Another termination of this face needn't have one. Such a field tilts a slab's levels, and makes its energy depend on its thickness. So its figures are unreliable, and none is given as a value."], "on_the_method": {"known_error": "None applies, since it gives no value."}}, "run_times": {"this_property": ["The learned potential PET-OMat, first guess at the structure, which DFT may not use (8 atoms): 8 s on 4 vCPUs (Intel Xeon).", "The learned potential PET-OMat, screening and relaxations of candidate slabs, 4 runs (at most 128 atoms): from 43 s (1 face) to 5.6 min (12 faces) on 16 vCPUs, summing to 8.4 min.", "r²SCAN+rVV10 relaxation in a fixed cell, 7 runs (cell with vacuum): from 43 s (24 atoms, 16 k-points, 4 steps) to 7.1 min (48 atoms, 15 k-points, 10 steps) on 16 vCPUs, summing to 23 min.", "r²SCAN+rVV10 single point, 23 runs: from 21 s (16 atoms, 64 k-points) to 13 min (80 atoms, 32 k-points, cell with vacuum) on 16 vCPUs, summing to 61 min.", "r²SCAN+rVV10 single point, 5 runs: from 20 s (8 atoms, 128 k-points) to 42 s (8 atoms, 150 k-points) on 4 vCPUs (Intel Xeon), summing to 2.7 min.", "r²SCAN+rVV10 single point with band energies, 2 runs (cell with vacuum): 23 s (32 atoms, 25 k-points, bands at 16 k-points) and 4.0 min (96 atoms, 9 k-points, bands at 14 k-points) on 16 vCPUs (AMD EPYC).", "r²SCAN+rVV10 single point with band energies (8 atoms, 75 k-points, bands at 1 k-point): 11 s on 4 vCPUs (Intel Xeon).", "HSE06 single point with band energies (8 atoms, 75 k-points, bands at 2 k-points): 12 s on 16 vCPUs (AMD EPYC).", "HSE06 single point, 3 runs (cell with vacuum): from 83 s (24 atoms, 9 k-points) to 18 min (48 atoms, 6 k-points) on 16 vCPUs (Intel Xeon), summing to 32 min.", "Together these used 35 vCPU-hours.", "These runs were for 6 cuts of its faces together."]}}